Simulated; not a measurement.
{"formula": "NaAg2", "space_group": "Fd-3m", "property": "surface energy and work function", "of": {"face": "(1 1 0)", "termination": "half a plane of Ag, with NaAg at 1.40 Å beneath it as cut"}, "method": {"name": "r²SCAN on a slab", "program": "dft", "known_error": "In our r²SCAN tests, work functions were 0.2 eV too low on average and up to 0.7 (37 faces of 16 crystals), and five elements' mean surface energies within 21% of measurement; compounds' are untested."}, "notes": ["The surface stress is rough: in our test on one face of a metal, it went from 0.8 to 1.9 N/m with the mesh and the thickness.", "The cut leaves half of one plane on each side, and a face that ends in a whole plane can have very different values.", "The cut breaks 31.6 Na–Ag (3.28 Å), 13.5 Ag–Ag (2.80 Å) and 4.5 Na–Na (3.43 Å) bonds per nm², for the two new faces together.", "The slab is bare and stoichiometric. A learned potential (PET-OMat) chose its cut and starting positions, from which r²SCAN relaxed it. A reconstruction may have been missed, and no other thickness was tried."], "caution": "The crystal's structure or ground state is in some doubt; see the notes after the results.", "structure": {"origin_choice": 2, "cell": {"a": 7.916}, "sites": [["Na", "8a", 0.125, 0.125, 0.125], ["Ag", "16d", 0.5, 0.5, 0.5]], "relaxed_in": "r²SCAN", "starting_structure": "a measured one from the Crystallography Open Database", "slab": {"atoms": 30, "thickness_A": 14.0, "surface_cell": {"a": 5.6, "b": 7.92, "gamma": 90.0}}}, "values": {"surface_energy_J_per_m2": 0.75, "work_function_eV": 3.51, "tensile_surface_stress_averaged_over_directions_N_per_m": 0.2, "outer_atoms_move_out_from_slab_middle_A": {"Ag": -0.14}}, "ground_state": {"method": "r²SCAN", "program": "dft", "energy_above_hull_meV_per_atom": 0, "magnetic_order": "none"}, "notes_on_the_results": {"notes": ["Another cut of this face gives 0.76 J/m², as the mean of its two sides.", "The remaining notes are on the crystal's structure and ground state.", "Learned potentials relaxed some other structures of this formula and put them higher, and DFT didn't calculate them, so one may still be lower."]}, "run_times": {"this_property": ["The learned potential PET-OMat, first guess at the structure, which DFT may not use (6 atoms): 8 s on 4 vCPUs (Intel Xeon).", "The learned potential PET-OMat, screening and relaxations of candidate slabs, 3 runs (at most 112 atoms): from 38 s (1 face) to 1.9 min (7 faces) on 16 vCPUs (AMD EPYC), summing to 3.2 min.", "r²SCAN relaxation in a fixed cell, 6 runs (cell with vacuum): from 19 s (18 atoms, 49 k-points, 4 steps) to 70 s (48 atoms, 28 k-points, 3 steps) on 16 vCPUs (AMD EPYC), summing to 3.9 min.", "r²SCAN single point, 8 runs: from 15 s (18 atoms, 100 k-points, cell with vacuum) to 79 s (36 atoms, 60 k-points, cell with vacuum) on 16 vCPUs (AMD EPYC), summing to 6.2 min.", "r²SCAN single point, 3 runs (6 atoms): from 37 s (1,500 k-points) to 67 s (1,680 k-points) on 4 vCPUs (AMD EPYC), summing to 2.4 min.", "Together these used 3.7 vCPU-hours.", "These runs were for 6 cuts of its faces together."]}}